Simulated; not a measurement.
{"formula": "C12H22N4", "space_group": "P-1", "property": "spin–orbit splittings at the band edges", "method": {"name": "r²SCAN with spin–orbit coupling", "program": "dft", "known_error": "In our tests on 11 semiconductors with no atom heavier than tellurium, r²SCAN's split-off energies were typically 5% under the measured ones (in Carrier and Wei, arXiv:cond-mat/0403409), while its gaps are usually too narrow, and its spin splittings have had only one test against measurement (Sakano et al., arXiv:1205.3005)."}, "notes": ["The bands, and so the gap, were made self-consistent with spin–orbit coupling, with no atom moved.", "The crystal has an inversion, which with time reversal keeps every level twofold, so no band's spins are split.", "Coordinates of k are in the reciprocal axes of the conventional cell.", "The remaining notes are on the crystal's structure and ground state.", "In a crystal of molecules, the gap in r²SCAN+rVV10 was typically 35 to 45% narrower than by G₀W₀ in our tests."], "structure": {"cell": {"a": 5.226, "b": 5.84, "c": 10.442, "alpha": 88.94, "beta": 79.4, "gamma": 66.47}, "sites": [["C", "2i", 0.0795, 0.2508, 0.3014], ["C", "2i", 0.1324, 0.2646, 0.1525], ["C", "2i", 0.2089, 0.5584, 0.6291], ["C", "2i", 0.2214, 0.2009, 0.7769], ["C", "2i", 0.2477, 0.2858, 0.6379], ["C", "2i", 0.2289, 0.4648, 0.1044], ["H", "2i", 0.0647, 0.7065, 0.8815], ["H", "2i", 0.0936, 0.2528, 0.5907], ["H", "2i", 0.0933, 0.0625, 0.3234], ["H", "2i", 0.1409, 0.8273, 0.1034], ["H", "2i", 0.2442, 0.5993, 0.5263], ["H", "2i", 0.2497, 0.2732, 0.3405], ["H", "2i", 0.2992, -0.0028, 0.7748], ["H", "2i", 0.2976, 0.09, 0.1046], ["H", "2i", 0.3561, 0.2525, 0.8294], ["H", "2i", 0.3758, 0.5822, 0.6708], ["H", "2i", 0.4596, 0.1666, 0.5835], ["N", "2i", 0.0692, 0.7047, 0.1499], ["N", "2i", 0.4689, 0.3976, 0.0206]], "relaxed_in": "r²SCAN+rVV10", "starting_structure": "a measured one from the Crystallography Open Database"}, "values": {"r²SCAN_gap_without_the_coupling_eV": 3.31, "r²SCAN_gap_with_the_coupling_eV": 3.31, "valence_top_at": "zone-boundary point k = (0.5, 0, 0.5)", "conduction_bottom_at": "zone-boundary point k = (0.5, 0, 0.5)", "valence_spin_splitting_meV": 0, "valence_spin_splitting_coefficient_α_eV_Å": 0, "conduction_spin_splitting_meV": 0, "conduction_spin_splitting_coefficient_α_eV_Å": 0}, "ground_state": {"method": "r²SCAN+rVV10", "program": "dft", "energy_above_hull_meV_per_atom": 122, "magnetic_order": "none"}, "notes_on_the_results": {"notes": ["Without the coupling, neither edge is a threefold level that lies clear of the other bands, so no split-off energy is given.", "The remaining notes are on the crystal's structure and ground state.", "Its volume ends 9% smaller than in the measured structure from which it began. The calculation leaves out thermal and zero-point expansion."]}, "run_times": {"this_property": ["r²SCAN single point, 2 runs (38 atoms): 4 s (32 k-points) and 11 s (147 k-points) on 16 vCPUs (AMD EPYC).", "r²SCAN single point with band energies, 2 runs (38 atoms, 32 k-points): 5 s (bands at 15 k-points) and 8 s (bands at 101 k-points) on 16 vCPUs (AMD EPYC).", "r²SCAN+SOC single point with band energies (38 atoms, 32 k-points, with a search for the band edges over many further k-points): 13 s on 16 vCPUs (AMD EPYC).", "Together these used 11 vCPU-minutes."]}}